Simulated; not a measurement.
{"formula": "Y2GeNbN5", "space_group": "Cmc2_1", "property": "electric field gradients and quadrupole couplings", "method": {"name": "r²SCAN", "program": "dft", "known_error": "In our tests on 74 crystals, 83 quadrupole couplings of various elements lay typically 10% from the measured ones, and within 25% four times in five, though small ones can be far off."}, "notes": ["The gradients are for atoms at rest. Vzz is the tensor's principal value of largest size. A coupling is the size of eQVzz/h, for the isotope's tabulated quadrupole moment Q (Stone, IAEA, INDC(NDS)-0833, 2021). A site's number counts its element's sites in the structure's order."], "structure": {"cell": {"a": 3.164, "b": 13.64, "c": 10.087}, "sites": [["Y", "4a", 0, 0.1174, 0], ["Y", "4a", 0, 0.1293, 0.4321], ["Ge", "4a", 0, 0.491, 0.2377], ["Nb", "4a", 0, 0.2259, 0.7073], ["N", "4a", 0, 0.057, 0.6644], ["N", "4a", 0, 0.2855, 0.0688], ["N", "4a", 0, 0.2965, 0.3428], ["N", "4a", 0, 0.3704, 0.7026], ["N", "4a", 0, 0.4995, 0.4202]], "relaxed_in": "r²SCAN", "starting_structure": "a calculated one from the Alexandria database"}, "values": {"sites": {"Y1": {"Vzz_1e21_V_per_m2": -9.4, "asymmetry": 0.68}, "Y2": {"Vzz_1e21_V_per_m2": -9.49, "asymmetry": 0.73}, "Ge": {"Vzz_1e21_V_per_m2": 9.57, "asymmetry": 0.01, "isotope": "73Ge", "quadrupole_coupling_size_MHz": 45.4, "highest_NQR_line_MHz": 7.56}, "Nb": {"Vzz_1e21_V_per_m2": 4.03, "asymmetry": 0.64, "Vzz_axis": "at 24° to its shortest bond (to N)", "isotope": "93Nb", "quadrupole_coupling_size_MHz": 31.2, "highest_NQR_line_MHz": 5.02}, "N1": {"Vzz_1e21_V_per_m2": 4.82, "asymmetry": 0.57, "isotope": "14N", "quadrupole_coupling_size_MHz": 2.38, "highest_NQR_line_MHz": 2.13}, "N2": {"Vzz_1e21_V_per_m2": 1.26, "asymmetry": 0.76, "isotope": "14N", "quadrupole_coupling_size_MHz": 0.625, "highest_NQR_line_MHz": 0.586}, "N3": {"Vzz_1e21_V_per_m2": -1.03, "asymmetry": 0.24, "isotope": "14N", "quadrupole_coupling_size_MHz": 0.511, "highest_NQR_line_MHz": 0.414}, "N4": {"Vzz_1e21_V_per_m2": -1.65, "asymmetry": 0.62, "isotope": "14N", "quadrupole_coupling_size_MHz": 0.813, "highest_NQR_line_MHz": 0.737}, "N5": {"Vzz_1e21_V_per_m2": 4.47, "asymmetry": 0.2, "isotope": "14N", "quadrupole_coupling_size_MHz": 2.21, "highest_NQR_line_MHz": 1.77}}}, "ground_state": {"method": "r²SCAN", "program": "dft", "energy_above_hull_meV_per_atom": 4, "magnetic_order": "none"}, "notes_on_the_results": {"notes": ["By Löwdin's projections, Nb's d orbitals hold 3.45 electrons, and dxy + dx²−y² − (dxz + dyz)/2 − dz² is 0.00, with z along the axis of Vzz. These counts move charge from anions to cations, so they compare only between sites with like neighbours, and to about 0.03 electron. A positive imbalance makes Vzz more positive, but uneven p orbitals, which aren't counted, often outweigh it.", "The remaining notes are on the crystal's structure and ground state.", "At its size, the gap in r²SCAN is typically 20 to 40% too narrow, by our tests, and can be under half the real one."]}, "run_times": {"this_property": ["r²SCAN single point with electric field gradients (18 atoms, 180 k-points): 22 s on 4 vCPUs (AMD EPYC).", "r²SCAN single point (18 atoms, 180 k-points): 55 s on 4 vCPUs (AMD EPYC).", "Together these used 5.1 vCPU-minutes."]}}